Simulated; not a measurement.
{"formula": "Sc4TcTl3", "space_group": "P4/mmm", "property": "magnetic ground state among collinear orders", "method": {"name": "r²SCAN", "program": "dft", "known_error": "On metals with no moment on V to Ni or in an f shell in our tests, it told rightly whether a magnet has a net moment or is an antiferromagnet in 4 of 7, gave moments to 7 of 18 that have no magnetic order, and made weak magnets' moments several times too large. Its competing phases and elements may have used any of our builds. Put on one zero, their energies agreed within 0.13 meV per atom in nine of ten, but about one magnetic run in fifty ended in another state."}, "notes": ["The moments are spins alone, and a site's is that within a sphere whose radius is about 0.4 of its atom's shortest bond.", "A label such as Sc2 counts that element's sites, in the structure's order.", "The values with spin–orbit coupling rest on a further run, with no atom moved and the spins started along c. All the others leave it out."], "caution": "Some of these results are doubtful; see the notes after them.", "values": {"magnetic_order": "antiferromagnetic", "kind_of_order_is_decided_in_this_method": false, "net_moment_μB_per_formula_unit": 0.0, "site_moments_μB": {"Sc2": [0.29, -0.29]}, "with_spin_orbit": {"sizes_of_spin_moments_μB": {"Sc": {"from": 0.01, "to": 0.26}}}, "without_it_on_the_same_k_points": {"sizes_of_spin_moments_μB": {"Sc": {"from": 0.01, "to": 0.27}}}, "list_of_orders": [{"order": "the ground state's order (spins opposed in none of the Sc2–Sc2 pairs at 3.39 Å, all at 4.06 Å and all at 10.83 Å)", "energy_meV_per_magnetic_atom": -1.2}, {"order": "spins opposed in none of the Sc2–Sc2 pairs at 3.39 Å, all at 4.06 Å and none at 10.83 Å", "energy_meV_per_magnetic_atom": -1.0}, {"order": "parallel spins", "energy_meV_per_magnetic_atom": 0}, {"order": "spins opposed in none of the Sc2–Sc2 pairs at 3.39 Å, none at 4.06 Å and all at 10.83 Å", "energy_meV_per_magnetic_atom": 0.1}]}, "structure": {"cell": {"a": 3.392, "c": 14.887}, "sites": [["Sc", "2g", 0, 0, 0.0982], ["Sc", "2g", 0, 0, 0.3636], ["Tc", "1c", 0.5, 0.5, 0], ["Tl", "1d", 0.5, 0.5, 0.5], ["Tl", "2h", 0.5, 0.5, 0.2288]], "relaxed_in": "r²SCAN", "starting_structure": "a calculated one from the Alexandria database"}, "ground_state": {"method": "r²SCAN", "program": "dft", "energy_above_hull_meV_per_atom": 0}, "notes_on_the_results": {"notes": ["By their coarse meshes of k-points, the list's energies can be several meV off.", "The magnetic order is undecided, since the lowest states are too close to rank with confidence. One of them has a net moment of 0.6 μB per formula unit, and the values are for another. Spins are parallel out to 3.39 Å, and opposed in all of the Sc2–Sc2 pairs at 4.06 Å and in none at 4.80 Å. The spins form alternating (001) layers, 4.1 to 10.8 Å apart. DFT often gives a metal weak moments that the real one lacks, so this one's may not be real.", "This is the lowest state found from 14 collinear starts. The list's distances and energies, per magnetic atom, are from rougher runs with fewer k-points, on the structure relaxed from parallel spins. With the full k-points, and relaxed only where that promised a gain, this state lies 2.3 meV per magnetic atom below parallel spins. Relaxing this order promised next to no gain, so its structure is the one to which the parallel start relaxed. The list leaves out further states, from +7.6 up. The atoms that count as magnetic here are half of the Sc."]}}